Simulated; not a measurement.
{"formula": "CuZn2Ga", "space_group": "Cmcm", "property": "optical response and colour of a metal", "method": {"name": "r²SCAN", "program": "dft", "known_error": "In our tests on 21 metals, its reflectance near 633 nm missed the measured one by 4 percentage points in the median, but by 19 to 28 in copper, TiN and AuAl₂, and in an earlier test by 38 in VN."}, "notes": ["The spectrum is that of independent particles, without local fields or spin–orbit coupling. The free electrons' damping isn't calculated, but taken as 0.1 eV. The transitions between bands are smeared by 0.1 eV, and their lifetimes, which would smooth peaks and dips, are left out.", "A reflectance is a flat surface's at normal incidence, and the colour is that of its mirror reflection in daylight. They and ε are means over polarisations. The film is free-standing and has that mean ε, and the sunlight is AM1.5G. The sphere is far smaller than the wavelength, and a value for a range is a mean over photon energy.", "r²SCAN puts the filled d bands of Cu too high, so any transitions from them begin too low, in a true metal by some tenths of an eV.", "The lowest plasmon is taken as the first energy at which ε₁ rises through zero with an ε₂ under 2, or under 5 if that zero is sharp. The strongest peak of energy loss can lie far higher. Over 8 eV ε₁ often grazes zero, so the plasmon can be many eV wide, and another zero could have counted. Its energy hasn't been tested against measurement.", "The remaining notes are on the crystal's structure and ground state.", "The crystal's structure is within 0.1 Å of space group P6_3/mmc."], "structure": {"cell": {"a": 4.18, "b": 7.2, "c": 7.657}, "sites": [["Cu", "4c", 0, 0.1653, 0.25], ["Zn", "8f", 0, 0.167, 0.5773], ["Ga", "4c", 0, 0.4993, 0.25]], "relaxed_in": "r²SCAN", "starting_structure": "a calculated one from the Alexandria database"}, "values": {"unscreened_plasma_energy_of_free_electrons_eV": 7.04, "least_unscreened_plasma_energy_over_polarisations_eV": 5.28, "polarisation_of_plasmon_and_onset": "along a", "lowest_plasmon_eV": 13.6, "interband_onset_eV": null, "reflectance_percent": {"450 nm": 75, "550 nm": 74, "633 nm": 70, "650 nm": 69}, "permittivity_at_633_nm": {"ε1": -8.6, "ε2": 52}, "interband_ε2": {"0.5 eV": 21, "0.75 eV": 31, "1 eV": 26, "1.25 eV": 39, "1.5 eV": 38, "2 eV": 50, "3 eV": 16, "5 eV": 4.3}, "plasmonic_quality_−ε1/ε2_at_633_nm": 0.17, "colour_CIELAB": {"L*": 89, "a*": -1, "b*": -1, "C*": 2}, "sunlight_absorbed_by_an_opaque_piece_percent": 29, "daylight_through_a_10_nm_film_percent": 8, "width_of_hyperbolic_range_eV": 0.0, "absorption_of_a_small_sphere_in_water_um2_per_um3": {"400 to 700 nm": 6.7, "700 to 1350 nm": 3.4}, "mean_interband_ε2_from_800_to_2500_nm": 31}, "ground_state": {"method": "r²SCAN", "program": "dft", "energy_above_hull_meV_per_atom": 68, "magnetic_order": "none"}, "notes_on_the_results": {"notes": ["The free electrons' plasma energy is 7.04 eV (7.8 along a, 7.7 along b and 5.3 along c). The plasmon is given for light polarised along a, where the crystal conducts best. With the transitions between bands, the lowest plasmon lies at 13.60 eV, where that polarisation's ε₁ rises through zero and ε₂, with the free electrons' part, is 0.63.", "Up to 8 eV, the mean ε₂ of the transitions between bands has a local peak of 52 at 1.9 eV. For light polarised along a, the ε₂ of the transitions between bands is already over 1 at 0.3 eV, the lowest energy that is looked at, so no onset is given. A clear window, in which it stays under 1 just above the plasmon, is looked for only where the plasmon lies under 5 eV.", "At 633 nm, by axis, ε is −15 + 50i along a, −12 + 49i along b and 0.65 + 57i along c. Depending on the polarisation, it reflects 72% along a, 71% along b and 69% along c, a contrast of 3 points.", "The absorption of a small sphere of it in water has no strong, clear peak between 0.5 and 5 eV, but rises to 100 μm² per μm³ by 5 eV. The sphere's plasmon needs ε₁ near −3.5 and a small ε₂.", "From 0.97 eV to 1.96 eV, ε₁ is negative for one polarisation and positive for another. But to count as hyperbolic it has to be larger in size than ε₂ in both, and no such range is 0.05 eV wide. Within that stretch it comes nearest at 1.07 eV, where ε is −9.4 + 37i along a, −9.5 + 34i along b and 9.9 + 34i along c."]}, "run_times": {"this_property": ["r²SCAN single point with independent-particle optics (8 atoms, 512 k-points, 256-point k-mesh for the optics, 94 bands, k·p interpolation between the k-points): 2.8 min on 4 vCPUs (Intel Xeon)."]}}